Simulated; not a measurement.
{"formula": "ScV6Sn6", "space_group": "P6/mmm", "property": "electric field gradients and quadrupole couplings", "method": {"name": "r²SCAN", "program": "dft", "known_error": "In our tests on 74 crystals, 83 quadrupole couplings of various elements lay typically 10% from the measured ones, and within 25% four times in five, though small ones can be far off."}, "notes": ["The gradients are for atoms at rest. Vzz is the tensor's principal value of largest size. A coupling is the size of eQVzz/h, for the isotope's tabulated quadrupole moment Q (Stone, IAEA, INDC(NDS)-0833, 2021). A site's number counts its element's sites in the structure's order.", "Spin–orbit coupling is left out, which can move the gradients at and beside Sn. In our tests it moved some heavy elements' by next to nothing, and Bi's in Bi₂Se₃ by over half."], "caution": "Some of these results are doubtful; see the notes after them.", "structure": {"cell": {"a": 5.432, "c": 9.204}, "sites": [["Sc", "1a", 0, 0, 0], ["V", "6i", 0.5, 0, 0.2478], ["Sn", "2c", "1/3", "2/3", 0], ["Sn", "2d", "1/3", "2/3", 0.5], ["Sn", "2e", 0, 0, 0.3199]], "relaxed_in": "r²SCAN", "starting_structure": "a guess, made by putting other elements into another crystal's structure, and relaxing or resizing it with learned potentials"}, "values": {"sites": {"Sc": {"Vzz_1e21_V_per_m2": -1.2, "asymmetry": 0.0, "isotope": "45Sc", "quadrupole_coupling_size_MHz": 6.41, "highest_NQR_line_MHz": 1.37}, "V": {"Vzz_1e21_V_per_m2": -6.47, "asymmetry": 0.89, "Vzz_axis": "at right angles to c", "isotope": "51V", "quadrupole_coupling_size_MHz": 8.14, "highest_NQR_line_MHz": 1.59}, "Sn1": {"Vzz_1e21_V_per_m2": -20.9, "asymmetry": 0.0}, "Sn2": {"Vzz_1e21_V_per_m2": -25.7, "asymmetry": 0.0}, "Sn3": {"Vzz_1e21_V_per_m2": 17.9, "asymmetry": 0.0}}}, "ground_state": {"method": "r²SCAN", "program": "dft", "energy_above_hull_meV_per_atom": 0, "magnetic_order": "none"}, "notes_on_the_results": {"notes": ["By Löwdin's projections, V's d orbitals hold 4.03 electrons, and dxy + dx²−y² − (dxz + dyz)/2 − dz² is −0.18, with z along the axis of Vzz. These counts move charge from anions to cations, so they compare only between sites with like neighbours, and to about 0.03 electron. A positive imbalance makes Vzz more positive, but uneven p orbitals, which aren't counted, often outweigh it.", "At Sc, Sn1, Sn2 and Sn3, a coarser mesh of k-points may change the gradient by up to a quarter, or by 0.04 × 10²¹ V/m² where it is small.", "Where the asymmetry is near 1, Vzz's sign and axis say little."]}, "run_times": {"this_property": ["r²SCAN single point with electric field gradients (13 atoms, 1,008 k-points): 10 s on 16 vCPUs (AMD EPYC).", "r²SCAN single point with electric field gradients (13 atoms, 486 k-points): 22 s on 4 vCPUs (AMD EPYC).", "r²SCAN single point (13 atoms, 486 k-points): 33 s on 4 vCPUs (AMD EPYC).", "Together these used 6.3 vCPU-minutes."]}}